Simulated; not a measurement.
{"step": "SiIOH* → SiOH* + I*", "face": "hexagonal MoSi₂(10-11)", "about": "Part of a network of reactions for the thermal atomic layer deposition of MoSi2 on itself. The slab was cut from the crystal at rev-vdW-DF2's lattice (a = 4.612, c = 6.600 Å), and is 6.8 Å thick, with its lowest 45% of atoms held and Si outermost. In rev-vdW-DF2 it had the lowest surface energy, by only 0.7%, of 24 endings of 6 low-index faces that aren't polar, each in its smallest cell, at chemical potentials midway between those of the film's equilibria with its two neighbouring solids. In rev-vdW-DF2's tests of this slab with Cl, CO and an adatom, a finer k-mesh than the energies' moved an energy of adsorption by up to 0.02 eV (1.5%), a wider cell (where the site was the same) by 0.02 eV (1.3%), and more held layers by 0.03 eV (2.0%), where the percentages are of those energies' mean size. The solid MoSi2 of a cycle's reactions is the usual form, against which this one's static energy is +0.028 eV an atom in rev-vdW-DF2. The film is taken to be this form of the crystal, though it may grow in another, or be amorphous.", "method": "Plane-wave PAW DFT in our DFT code. rev-vdW-DF2 made the structures and vibrations, from starts that learned potentials proposed, and r²SCAN+rVV10, optB88-vdW and RPBE are single points on those structures. optB88-vdW is close kin to rev-vdW-DF2, so their agreement shows little, and RPBE has no dispersion, so it binds large fragments too weakly. A star marks what is adsorbed. Each fragment is alone in its cell on a clean face, where a film that grows is crowded and rough. Energies are electronic, with no zero-point energy unless they say so. The slab is Mo18Si42, with its lowest 27 atoms held, in a cell of 1.07 nm² by 22.5 Å, with a dipole correction. Its k-mesh is 2×2 shifted for structures and 3×3 for energies, which are extrapolated from a Gaussian smearing of 0.2 eV. Each energy had a search for lower electronic states. rev-vdW-DF2's also tested for a magnet, and the other methods have spin only where it found one. Wavenumbers are with the slab held still, so by the reduced mass the stretch of a bond to one of its atoms is too low, by up to about half where that atom is much the lighter. Reactants and products are each at their lowest found, and apart, from runs that aren't among those timed here. Atoms count as bonded within 1.22 times the sum of their covalent radii plus 0.1 Å, and hollows of different stacking aren't told apart.", "search": "The learned potential PET-MAD began 18 scans and 40 guesses with the bonds half made, and refined the lowest, which it also tried at 24 other places. Another learned potential climbed from 32 copies of the lowest tops. DFT tried 4 of the lowest paths, and a lower one may exist. Moves between sites and conformers are taken to be faster than the step. One calculator jumped between all these structures, which is the likely cause of any warning on its trajectory's energy.", "known_errors": ["Against 15 barriers of small molecules on Ru, Rh, Ir and NiAl, derived from measurements (three are those of functionals that match molecular beams, one of them RPBE), the mean absolute error was 0.41 eV (46% of the mean size) in rev-vdW-DF2, 0.50 (55%) in r²SCAN+rVV10, 0.35 (39%) in optB88-vdW and 0.16 (18%) in RPBE. On average rev-vdW-DF2 put the 7 from the gas 0.56 eV (77%) too low, the 5 splittings on the surface 0.29 eV (31%) too low and the 3 recombinations 0.28 eV (22%) too high. In rev-vdW-DF2, 29 differences between them of over 0.2 eV (0.87 on average) were 58% off, and 86% had the right sign. So rev-vdW-DF2 missed our pass mark (0.2 eV and 25%, with differences under 50% off and 85% right in sign). RPBE met it. Trends between faces are barely tested. No measured case had a halogen, a precursor or a large ligand, or was on Mo or a silicide.", "A random 162 steps were searched again on PET-MAD alone, about three times as hard and from another seed. In rev-vdW-DF2 its top was over 0.1 eV lower (about 14% of a typical barrier) in 24, and that much higher in 11. Only 10 of the lower ones were converged saddles that lead to the products, and those were at most 0.5 eV lower.", "As a test of the program alone, VASP made r²SCAN+rVV10 single points on the same structures for 1099 steps of smaller fragments without spin. Its barriers differed from our DFT code's by a mean 0.004 eV (0.6% of their mean size), and by at most 0.03."], "outcome": "The top is a saddle that was converged on DFT's forces, with a negative curvature along its mode. DFT relaxations from its two sides gave the structures before and after it. Those could stop at 0.05 eV/Å, so either may be a shelf and no true minimum.", "top_above_the_reactants_eV": {"rev-vdW-DF2": 0.41, "r²SCAN+rVV10": 0.36, "optB88-vdW": 0.35, "RPBE": 0.31, "range": "0.10 eV, 28% of their mean size (0.06 eV without RPBE)"}, "reaction_energy_eV": {"rev-vdW-DF2": -0.47, "r²SCAN+rVV10": -0.61, "optB88-vdW": -0.47, "RPBE": -0.45, "range": "0.16 eV, 32% of their mean size (0.14 eV without RPBE)", "signs": "agree"}, "rates": {"about": "By transition-state theory, at kT/h over the highest in free energy of the top and the two sides, with no tunnelling, diffusion or count of equivalent paths. Where two fragments meet, a constant is per site, and is to be multiplied by both coverages. The adsorbate's atoms vibrate harmonically on a rigid slab, with imaginary modes and those under 50 cm⁻¹ raised to that, which understates the entropy of what is loosely bound.", "°C": [200, 300, 400], "forward": {"rev-vdW-DF2_zero_point_change_to_the_top_eV": -0.03, "rev-vdW-DF2_prefactor_over_the_top_at_300_°C_per_s": "2.9e+13", "log10_rate_constant_per_s": {"rev-vdW-DF2": [9.4, 10.2, 10.7], "r²SCAN+rVV10": [9.9, 10.6, 11.1], "optB88-vdW": [10.0, 10.7, 11.1], "RPBE": [10.4, 11.0, 11.4], "range": [1.0, 0.8, 0.7], "range_without_RPBE": [0.6, 0.5, 0.4]}}, "backward": {"rev-vdW-DF2_zero_point_change_to_the_top_eV": -0.01, "rev-vdW-DF2_prefactor_over_the_top_at_300_°C_per_s": "8.2e+12", "log10_rate_constant_per_s": {"rev-vdW-DF2": [3.7, 5.3, 6.5], "r²SCAN+rVV10": [2.7, 4.5, 5.8], "optB88-vdW": [4.3, 5.8, 6.9], "RPBE": [4.9, 6.3, 7.3], "range": [2.2, 1.8, 1.5], "range_without_RPBE": [1.6, 1.3, 1.1]}}}, "in_rev-vdW-DF2": {"apart": {"SiIOH*": "O to 1 Si; Si to 2 Mo and 3 Si", "I*": "I to 1 Mo and 1 Si", "SiOH*": "Si to 2 Mo and 3 Si"}, "along_the_path": {"before": {"eV_against_the_top_on_the_structures_mesh": -0.32, "parting_Si3–I4_Å": 2.75, "bonded": "Si to 1 Mo and 1 Si; I to 1 Si"}, "top": {"eV_against_the_top_on_the_structures_mesh": 0.0, "parting_Si3–I4_Å": 4.03, "bonded": "Si to 1 Mo and 3 Si; I to 1 Si"}, "after": {"eV_against_the_top_on_the_structures_mesh": -0.07, "parting_Si3–I4_Å": 4.45, "bonded": "Si to 1 Mo and 3 Si; I to 1 Si"}}, "at_the_top": {"bonds_to_the_slab_Å": {"Si3–Si(s)": [2.38, 2.57, 2.84], "Si3–Mo(s)": [2.44], "I4–Si(s)": [2.59]}, "own_bonds_Å": {"O1–H2": 0.97, "O1–Si3": 1.64}, "bader_charge_e": -0.29, "bader_charges_e": {"O1": -1.38, "H2": 0.59, "Si3": 0.94, "I4": -0.43}, "work_function_eV": {"clean": 5.07, "with_it": 4.72}, "d_band_centre_of_the_bonded_atoms_when_clean_eV": -0.1, "largest_move_of_a_slab_atom_Å": 0.6, "wavenumbers_cm-1": "21 32 49 113 119 130 177 231 264 736 893 3707", "structure_Å": "O1 0.00 0.00 2.48; H2 -0.67 -0.25 3.14; Si3 -0.26 -0.40 0.91; I4 0.68 -4.15 2.01; Mo(s) 0.94 -0.57 -1.22; Si(s) -1.01 1.09 -1.05; Si(s) -2.93 -0.09 -0.02; Si(s) -1.67 -2.14 0.13; Si(s) 0.16 -4.70 -0.47"}}, "doubts": ["Some of these results are doubtful; see the notes after them."], "notes_on_the_results": {"doubts": ["I* moves an atom of the slab by 0.85 Å, so it doesn't simply lie on the face as that was cut.", "On a rigid slab the saddle has no imaginary mode, so its lowest one is left out of the rates."]}, "run_times": ["a search for a fragment's poses with the learned potential PET-MAD (64 atoms): 680 s on 16 vCPUs (Intel Xeon).", "a search for a step's saddles with the learned potential PET-MAD (64 atoms): 1,029 s on 16 vCPUs (AMD EPYC).", "rev-vdW-DF2 search for a saddle and its ends in our DFT code, with the learned potential PET-MAD choosing the steps, 2 runs (64 atoms): 279 to 520 s each on 16 vCPUs (AMD EPYC).", "rev-vdW-DF2 relaxation of a slab in our DFT code (60 atoms): 35 s on 16 vCPUs (Intel Xeon).", "rev-vdW-DF2 single point on a slab in our DFT code, with a search for lower electronic states, 3 runs (60 to 64 atoms): 17 to 202 s each on 16 vCPUs (AMD EPYC, Intel Xeon).", "r²SCAN+rVV10 single point on a slab in our DFT code, with a search for lower electronic states, 2 runs (60 to 64 atoms): 61 to 139 s each on 16 vCPUs (AMD EPYC, Intel Xeon).", "optB88-vdW single point on a slab in our DFT code, with a search for lower electronic states, 2 runs (60 to 64 atoms): 68 to 101 s each on 16 vCPUs (Intel Xeon).", "RPBE single point on a slab in our DFT code, with a search for lower electronic states, 2 runs (60 to 64 atoms): 20 to 34 s each on 16 vCPUs (AMD EPYC, Intel Xeon).", "searches for saddles and their ends with a learned potential, and not DFT (64 atoms): 29 s on one shared H100.", "rev-vdW-DF2 force constants of an adsorbate by finite differences in our DFT code (64 atoms): 737 s on 16 vCPUs (Intel Xeon)."]}